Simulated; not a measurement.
{"formula": "TiNbCP", "space_group": "P-6m2", "property": "electric field gradients and quadrupole couplings", "method": {"name": "r²SCAN", "program": "dft", "known_error": "In our tests on 74 crystals, 83 quadrupole couplings of various elements lay typically 10% from the measured ones, and within 25% four times in five, though small ones can be far off."}, "notes": ["The gradients are for atoms at rest. Vzz is the tensor's principal value of largest size. A coupling is the size of eQVzz/h, for the isotope's tabulated quadrupole moment Q (Stone, IAEA, INDC(NDS)-0833, 2021). A site's number counts its element's sites in the structure's order."], "caution": "Some of these results are doubtful; see the notes after them.", "structure": {"cell": {"a": 3.239, "c": 11.5}, "sites": [["Ti", "2g", 0, 0, 0.3545], ["Nb", "2h", "1/3", "2/3", 0.1509], ["C", "2i", "2/3", "1/3", 0.2579], ["P", "1a", 0, 0, 0], ["P", "1d", "1/3", "2/3", 0.5]], "relaxed_in": "r²SCAN", "starting_structure": "a calculated one from the Open Quantum Materials Database"}, "values": {"sites": {"Ti": {"Vzz_1e21_V_per_m2": -0.21, "asymmetry": 0.0, "isotope": "49Ti", "quadrupole_coupling_size_MHz": 1.26, "highest_NQR_line_MHz": 0.271}, "Nb": {"Vzz_1e21_V_per_m2": -1.27, "asymmetry": 0.0, "Vzz_axis": "along c", "isotope": "93Nb", "quadrupole_coupling_size_MHz": 9.8, "highest_NQR_line_MHz": 1.63}, "C": {"Vzz_1e21_V_per_m2": 0.27, "asymmetry": 0.0}, "P1": {"Vzz_1e21_V_per_m2": -1.41, "asymmetry": 0.0}, "P2": {"Vzz_1e21_V_per_m2": -2.37, "asymmetry": 0.0}}}, "ground_state": {"method": "r²SCAN", "program": "dft", "energy_above_hull_meV_per_atom": 0, "magnetic_order": "none"}, "notes_on_the_results": {"notes": ["By Löwdin's projections, Nb's d orbitals hold 4.17 electrons, and dxy + dx²−y² − (dxz + dyz)/2 − dz² is −0.03, with z along the axis of Vzz. These counts move charge from anions to cations, so they compare only between sites with like neighbours, and to about 0.03 electron. A positive imbalance makes Vzz more positive, but uneven p orbitals, which aren't counted, often outweigh it.", "At Ti, C, P1 and P2, a coarser mesh of k-points may change the gradient by up to a quarter, or by 0.04 × 10²¹ V/m² where it is small."]}, "run_times": {"this_property": ["r²SCAN single point with electric field gradients (8 atoms, 4,375 k-points): 12 s on 16 vCPUs (AMD EPYC).", "r²SCAN single point with electric field gradients (8 atoms, 2,400 k-points): 30 s on 4 vCPUs (AMD EPYC).", "r²SCAN single point (8 atoms, 1,125 k-points): 20 s on 4 vCPUs (AMD EPYC).", "Together these used 6.5 vCPU-minutes."]}}